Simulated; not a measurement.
{"formula": "Zn2Co3O8", "space_group": "P-1", "property": "phonon spectrum", "method": {"name": "harmonic phonons by finite displacements in r²SCAN+U", "program": "The DFT code for the forces and phonopy 4.13 for the interpolation, with our own scripts for the force constants and sums", "known_error": "In our tests of r²SCAN on magnetic insulators, mostly with a U, the highest optical frequency at Γ, without any longitudinal shift, was typically 1% from the measured one and at worst 35% (17 crystals), and the entropy, which lacks the spins' part, up to 22% too low (4)."}, "notes": ["The force constants are from frozen waves at 8 distinct wavevectors, on a superlattice that is at least 9 Å across.", "The LO–TO splitting is from Born charges and ε∞ found by perturbation theory with PBEsol+U, on the crystal as relaxed in PBEsol+U, with a U of 3.32 eV on Co, so the longitudinal modes and the highest frequency are less sure than the rest.", "The optical frequencies at Γ are without the shift of the longitudinal modes.", "The sums over the modes are given whether or not the crystal survives to each temperature, and leave out anharmonicity, thermal expansion and the spins' part.", "An instability between the calculated wavevectors could be missed, as could a weak one to a uniform strain.", "The Debye temperature is that of a Debye spectrum with the same mean frequency, and can lie far from the usual one, which rests on the sound waves.", "The dispersion's lines are in the reciprocal axes of the conventional cell, and run from Γ up to the wave that doubles the primitive cell. A point with * is interpolated, which is least sure for the lowest branches, and can make a real mode imaginary. At ζ = 0 the longitudinal modes have their shift for that direction. On a superlattice under 10 Å across, a low mode with * can be off by half or more, as one was in our test of HfVGe. Here the interpolation may well make the lowest modes too soft.", "Wavevectors q are in the reciprocal axes of the conventional cell.", "The remaining notes are on the crystal's structure and ground state.", "In our tests on oxides, the gap in r²SCAN with a U missed measured ones by 0.5 eV on average, and was about as often too wide as too narrow.", "r²SCAN+U can choose the wrong magnetic order, or give one to a crystal that really has none.", "With a U, an order of the d orbitals can distort a crystal far more than it really does."], "caution": "Some of these results are doubtful; see the notes after them.", "structure": {"cell": {"a": 4.837, "b": 5.535, "c": 5.595, "alpha": 60.89, "beta": 89.37, "gamma": 78}, "sites": [["Zn", "2i", 0.1163, 0.5798, 0.705], ["Co", "1a", 0, 0, 0], ["Co", "2i", 0.4946, 0.999, 0.2539], ["O", "2i", 0.1271, 0.2226, 0.6646], ["O", "2i", 0.1298, 0.2249, 0.1171], ["O", "2i", 0.3814, 0.797, 0.0938], ["O", "2i", 0.4095, 0.7898, 0.5938]], "relaxed_in": "r²SCAN+U (U = 2.3 eV on Co)", "starting_structure": "a calculated one from the Materials Project"}, "values": {"has_imaginary_modes": false, "highest_frequency_cm-1": 739, "optical_frequencies_at_gamma_cm-1": [131, 152, 172, 174, 196, 219, 250, 262, 293, 295, 306, 348, 351, 371, 397, 433, 449, 453, 490, 492, 513, 524, 534, 545, 553, 560, 564, 582, 597, 605, 614, 617, 627, 646, 710, 724], "highest_longitudinal_frequency_at_gamma_cm-1": 729, "frequencies_at_zone_boundary_cm-1": {"q = (0, 1/2, 0)": [38, 47, 125, 135, 148, 183, 191, 196, 199, 214, 252, 288, 298, 314, 351, 352, 385, 408, 432, 445, 470, 482, 500, 504, 511, 525, 534, 550, 562, 570, 574, 600, 604, 620, 624, 636, 678, 732, 739], "q = (1/2, 1/2, 0)": [96, 111, 120, 150, 154, 162, 167, 193, 205, 235, 278, 279, 294, 308, 317, 343, 346, 411, 422, 453, 464, 480, 503, 506, 521, 533, 539, 543, 555, 563, 568, 600, 620, 623, 641, 645, 677, 732, 739], "q = (0, 1/2, 1/2)": [102, 118, 122, 131, 148, 161, 169, 189, 208, 225, 272, 285, 289, 293, 342, 371, 379, 392, 414, 423, 462, 497, 499, 519, 521, 524, 532, 553, 568, 574, 586, 600, 616, 631, 634, 654, 663, 706, 723], "q = (0, 0, 1/2)": [106, 113, 124, 129, 145, 161, 173, 192, 211, 239, 271, 288, 289, 291, 346, 365, 378, 393, 408, 423, 461, 495, 510, 511, 522, 525, 547, 549, 570, 574, 594, 608, 609, 623, 631, 647, 663, 726, 728], "q = (1/2, 1/2, 1/2)": [106, 124, 127, 150, 154, 176, 179, 188, 212, 243, 262, 262, 288, 332, 333, 344, 354, 379, 408, 419, 457, 489, 507, 513, 531, 538, 547, 559, 572, 575, 585, 592, 609, 624, 634, 648, 670, 715, 716], "q = (1/2, 0, 1/2)": [111, 118, 124, 155, 160, 165, 183, 200, 211, 252, 259, 263, 292, 328, 339, 343, 354, 376, 399, 440, 458, 481, 509, 511, 516, 533, 552, 562, 577, 581, 585, 601, 607, 622, 624, 645, 672, 720, 728], "q = (1/2, 0, 0)": [112, 121, 122, 129, 143, 167, 187, 204, 206, 215, 250, 276, 297, 306, 319, 346, 368, 399, 419, 461, 474, 484, 512, 518, 527, 527, 533, 541, 561, 577, 582, 587, 602, 628, 632, 653, 667, 721, 728]}, "dispersion_cm-1": {"(ζ, 0, 0)": {"ζ = 0": [0, 0, 0, 131, 157, 172, 178, 196, 219, 250, 266, 293, 297, 306, 349, 351, 372, 406, 433, 449, 453, 490, 492, 514, 524, 534, 545, 554, 560, 579, 591, 597, 614, 617, 626, 646, 654, 714, 724], "ζ = 1/4*": [52, 70, 117, 129, 152, 175, 178, 194, 228, 234, 252, 256, 297, 312, 341, 351, 387, 396, 418, 451, 466, 485, 503, 512, 527, 538, 539, 551, 564, 572, 575, 597, 609, 624, 631, 650, 660, 718, 726], "ζ = 1/2": [112, 121, 122, 129, 143, 167, 187, 204, 206, 215, 250, 276, 297, 306, 319, 346, 368, 399, 419, 461, 474, 484, 512, 518, 527, 527, 533, 541, 561, 577, 582, 587, 602, 628, 632, 653, 667, 721, 728]}, "(0, ζ, 0)": {"ζ = 0": [0, 0, 0, 131, 159, 172, 185, 196, 239, 250, 275, 293, 295, 306, 348, 351, 371, 399, 433, 449, 467, 490, 492, 513, 524, 535, 545, 554, 560, 565, 583, 597, 610, 614, 617, 641, 646, 723, 724], "ζ = 1/4*": [9, 33, 114, 130, 143, 163, 189, 191, 227, 239, 261, 291, 298, 310, 350, 352, 377, 400, 434, 447, 468, 488, 494, 510, 516, 533, 538, 548, 564, 568, 579, 600, 605, 617, 621, 636, 667, 726, 733], "ζ = 1/2": [38, 47, 125, 135, 148, 183, 191, 196, 199, 214, 252, 288, 298, 314, 351, 352, 385, 408, 432, 445, 470, 482, 500, 504, 511, 525, 534, 550, 562, 570, 574, 600, 604, 620, 624, 636, 678, 732, 739]}, "(0, 0, ζ)": {"ζ = 0": [0, 0, 0, 131, 162, 172, 174, 196, 226, 250, 265, 293, 297, 306, 349, 351, 371, 397, 433, 449, 456, 490, 492, 514, 524, 537, 545, 557, 560, 570, 597, 601, 613, 614, 624, 638, 646, 723, 724], "ζ = 1/4*": [59, 62, 106, 135, 152, 164, 176, 199, 211, 240, 277, 283, 293, 299, 348, 365, 383, 392, 412, 434, 459, 494, 497, 516, 519, 531, 543, 554, 567, 579, 589, 605, 617, 619, 629, 638, 657, 724, 725], "ζ = 1/2": [106, 113, 124, 129, 145, 161, 173, 192, 211, 239, 271, 288, 289, 291, 346, 365, 378, 393, 408, 423, 461, 495, 510, 511, 522, 525, 547, 549, 570, 574, 594, 608, 609, 623, 631, 647, 663, 726, 728]}}, "density_of_states": {"bin_width_cm-1": 40, "percent_of_modes": [0, 1, 4, 8, 7, 5, 5, 5, 5, 5, 5, 3, 8, 10, 9, 9, 5, 1, 4]}, "mean_frequency_cm-1": 413, "mean_frequency_by_element_cm-1": {"Zn": 173, "Co": 358, "O": 493}, "debye_temperature_of_the_mean_frequency_K": 791, "widest_gap_cm-1": 27, "branch_groups": [{"branches": 37, "range_cm-1": [0, 678], "kinetic_energy_percent": {"O": 60, "Co": 24, "Zn": 16}}, {"branches": 2, "range_cm-1": [705, 739], "kinetic_energy_percent": {"O": 87, "Co": 12}}], "zero_point_energy_meV_per_atom": 76.7, "vibrational_free_energy_meV_per_atom": {"50 K": 77, "100 K": 76, "200 K": 69, "298 K": 56, "600 K": -17, "1000 K": -168}, "vibrational_entropy_J_per_K_mol_atoms": {"50 K": 0.7, "100 K": 3.1, "200 K": 9.5, "298 K": 15.6, "600 K": 30.0, "1000 K": 42.0}, "isochoric_heat_capacity_J_per_K_mol_atoms": {"50 K": 1.8, "100 K": 5.7, "200 K": 13.1, "298 K": 17.7, "600 K": 22.7, "1000 K": 24.1}, "isochoric_specific_heat_at_298_K_J_per_g_K": 0.529, "mean_on_site_force_constant_N_per_m": {"Zn": 141, "Co": 545, "O": 251}, "rms_displacement_along_one_axis_at_298_K_Å": null, "rms_displacement_along_one_axis_at_0_K_Å": null, "rms_displacement_by_axis_at_298_K_Å": null}, "ground_state": {"method": "r²SCAN+U", "program": "dft", "energy_above_hull_meV_per_atom": 148, "magnetic_order": "antiferromagnetic"}, "notes_on_the_results": {"notes": ["No mode is imaginary at the wavevectors that were calculated. Between them the interpolation dips to 11i cm⁻¹ in a few modes, which is probably its own error. Calculated directly at q = (0, 1/6, 0), where it gave 11i, the lowest mode is 18 cm⁻¹.", "The zone's boundary is listed only where a wave doubles the cell. The softest mode there has 47% of its kinetic energy on Co, 32% on O and 21% on Zn.", "The displacements are unsettled and may be far off, and the sums at 50 to 200 K are less sure than the rest, since they rest on the longest waves, which the interpolation makes too soft.", "The forces are those of its calculated antiferromagnetic order at 0 K.", "Its d or f orbitals are ordered, and how its modes split depends on which of their states the search found.", "The remaining notes are on the crystal's structure and ground state.", "The crystal's relaxation began in space group C2/m with 13 atoms in the primitive cell, and didn't keep that symmetry.", "Another structure of this formula, one from the Materials Project in space group P6_3mc, lies 35 meV per atom below the crystal."]}, "run_times": {"this_property": ["r²SCAN+U single point, 211 runs (spin-polarised): from 28 s (26 atoms, 150 k-points) to 14 min (156 atoms, 25 k-points) on 16 vCPUs, summing to 7.8 h.", "PBEsol+U single point, 4 runs (26 atoms, spin-polarised): from 8 s (40 k-points) to 53 s (168 k-points) on 16 vCPUs, summing to 94 s.", "PBEsol+U search for the lowest filling of the orbitals (26 atoms, 12 k-points, spin-polarised, light settings): 2.4 min on 4 vCPUs (Intel Xeon).", "PBEsol+U relaxation (26 atoms, 75 k-points, spin-polarised, 8 steps): 32 s on 16 vCPUs (AMD EPYC).", "PBEsol+U single point with band energies, 3 runs (26 atoms, 168 k-points, spin-polarised): from 29 s (bands at 30 k-points) to 51 s (bands at 275 k-points) on 16 vCPUs (AMD EPYC), summing to 1.9 min.", "PBEsol+U DFPT permittivity and Born charges with their ground state (26 atoms, 168 k-points, further k-points of its own for the field's response, spin-polarised): 14 min on 16 vCPUs (AMD EPYC).", "phonopy, phonon spectrum and thermal properties from given force constants (13 atoms): 24 s on 4 vCPUs (Intel Xeon).", "phonopy, phonon density of states from given force constants (13 atoms): 10 s on 4 vCPUs (Intel Xeon).", "phonopy, phonon dispersion from given force constants (13 atoms): 1 s on 4 vCPUs (Intel Xeon).", "Together these used 130 vCPU-hours."]}}